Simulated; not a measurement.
{"formula": "Sr3Ni2O6", "space_group": "I4/mmm", "property": "magnetic moments under pressure", "method": {"name": "r²SCAN+U (U = 2.4 eV on Ni), from cells of slightly less and more volume with the shape and atoms relaxed, at 0 K", "program": "dft", "known_error": "In our tests of r²SCAN on three strongly magnetic metals, the net moment's fall with pressure was within 12% of the measured one in two of them, but three times too small in YFe₂, and in 29 crystals whose d ln m/d ln V was 1 or more, another meta-GGA found no magnetic order in half, and typically differed by a factor of two in the rest."}, "notes": ["The remaining notes are on the crystal's structure and ground state.", "r²SCAN+U can choose the wrong magnetic order, or give one to a crystal that really has none."], "caution": "The crystal's structure or ground state is in some doubt; see the notes after the results.", "structure": {"cell": {"a": 3.808, "c": 20.081}, "sites": [["Sr", "2a", 0, 0, 0], ["Sr", "4e", 0, 0, 0.1808], ["Ni", "4e", 0, 0, 0.3989], ["O", "4e", 0, 0, 0.3037], ["O", "8g", 0, 0.5, 0.0853]], "relaxed_in": "r²SCAN+U (U = 2.4 eV on Ni)", "starting_structure": "a calculated one from the Alexandria database"}, "values": {"log_moment_slope_with_log_volume": 1.52, "hydrostatic_bulk_modulus_GPa": 114}, "ground_state": {"method": "r²SCAN+U", "program": "dft", "energy_above_hull_meV_per_atom": 55, "magnetic_order": "antiferromagnetic", "kind_of_order_is_decided_in_this_method": false}, "notes_on_the_results": {"notes": ["With 2% less and more volume (steps of 0.02 in ln V), and the shape and atoms relaxed, in the same magnetic order, the pressure changes by +2.39 and −2.17 GPa, which is a bulk modulus of 114 GPa. Each 1% of volume changes a by 0.31% and c by 0.38%.", "The integral of the spin density's size, which is 0.29 μB per atom, changes by −2.90% when squeezed and by +3.17% when stretched, so d ln m/d ln V is 1.52.", "The remaining notes are on the crystal's structure and ground state.", "The crystal lies 55 meV per atom above another structure of this formula, one built by analogy with a form of Sr₃Co₂O₆, in space group R-3c.", "The magnetic order is undecided, since the lowest states are too close to rank with confidence.", "The Ni ions lie on a symmetry axis and, by a rough count from the net moment, may have their d level partly filled, and no run started from a Jahn–Teller distortion that alternates from ion to ion. So r²SCAN+U could have missed a gap that needs such a distortion, or an order of the orbitals or charges.", "The crystal comes out as a metal with its U, which suits insulators: a U favours moments, and an order of charges or orbitals that would open a gap can be missed."]}, "run_times": {"this_property": ["r²SCAN+U relaxation in a fixed cell, 5 runs (22 atoms, 324 k-points, spin-polarised): from 27 s (1 step) to 58 s (5 steps) on 16 vCPUs (AMD EPYC), summing to 3.4 min."]}}